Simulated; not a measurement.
{"subject": "Diffusion of one W adatom on Ru(0001) with W in a quarter of its top layer", "series": ["Adatoms on Ru(0001) with W in a quarter of its top layer, in which the adatom changes", "W adatoms on Ru(0001), with a solute in a quarter of its top layer, in which the solute changes"], "substrate": "The cell has Ru₆₀W₄ and one adatom, in 10.79 × 10.79 Å at 60°, and is 21.9 Å high. It was cut from the hcp crystal (a = 2.697 Å in r²SCAN+rVV10, and r²SCAN+rVV10's c/a of 1.577), with close-packed rows along x, and its lowest 32 atoms are held. The added element's arrangement is a chosen model, p(2×2), and wasn't compared with others, such as mixed, clustered or misfitted ones. The clean slab was relaxed in each semilocal method, also from one random shake, which found nothing lower by over 0.02 eV. No other reconstruction was tried, whatever the real face does.", "method": {"r²SCAN+rVV10": "Plane-wave PAW in the DFT code, with a cutoff of 450 eV (the middle of a smooth one), 3 × 3 k-points centred on Γ, Gaussian smearing of 0.15 eV extrapolated to zero, and a dipole correction. Sites and saddles were run without spin, unless a test of each found a lower magnetic state. Each site and saddle is converged to 0.03 eV/Å on DFT's own forces, and each saddle's DFT curvature along its path is negative or nearly zero, unless a doubt says otherwise. Forces had an SCF tolerance of 1e-6 eV an atom, which is looser than the default. Each energy had the default, and the program's search for lower electronic states.", "PBEsol": "Converged in the same way at its own lattice constant (-0.2%), with a cutoff of 420 eV. Its points began at r²SCAN+rVV10's, and it had no search of its own for other sites or paths.", "RPBE": "Converged in the same way at its own lattice constant (+1.4%), with a cutoff of 420 eV. Its points began at r²SCAN+rVV10's, and it had no search of its own for other sites or paths.", "search": "The learned potential PET-MAD-S v1.6.0 and then PET-OMAD-S v1.0.0, corrected to this case's 13 r²SCAN+rVV10 points, proposed the structures. From 9 unlike places it found 3 sites and traced 1 path between sites, and 1 exchange with one surface atom, of which DFT followed the lowest if it came within about 0.6 eV of the hops. Every energy here is DFT's, but which sites a saddle joins, and the stability of each point in other directions, rest on that corrected potential. An exchange that DFT didn't follow can still end far below the adatom's lowest site.", "left_out": "The energies have no zero-point or thermal part, and no spin–orbit coupling. The cell is neutral, and the surface has no defects but those named."}, "known_errors": ["No measurement on a strained, capped, alloyed or partly covered metal was compared. Against 87 measured barriers on flat faces, mostly of metals, r²SCAN+rVV10's median error is 26% (0.08 eV), more often too high than too low, which misses our mark of 20%. Between cases that share an adatom or a substrate and differ by over 0.1 eV, it has the right order in 169 of 186 pairs, with a mean error of 47% of the mean difference. The measurements have errors too, and those of different laboratories sometimes differ severalfold. On the 67 that all three have, the median errors are 25% in r²SCAN+rVV10, 26% in PBEsol and 19% in RPBE.", "Against 26 measured adsorption energies of metal atoms, nearly all on metals, r²SCAN+rVV10's median error is 26% (0.53 eV; always guessing the measured median gives 15%), and it binds too strongly in 21. That misses our mark of 10%.", "A harder search from other starts, begun on another potential, was made for 24 random cases of this sort. It changed none of 31 barriers by over 0.03 eV, and 2 more had a value in only one of the searches. Rearranged structures are only met by chance, and it met one over 0.1 eV below the usual search's lowest in 1 of those cases. In one its lowest site was 1.6 eV (20%) higher.", "In 15 random cases on flat metals, two more layers with a finer k-mesh and more vacuum changed barriers by a mean of 0.01 eV (2% of their mean size) and at most 0.03 eV, and adsorption energies by a mean of 0.04 eV (1% or less of their mean size) and at most 0.14 eV. In 1 case the larger cell gave no barrier. In one more the two cells' lowest sites were unlike structures, 2.8 eV apart.", "In 11 random cases on flat metals, a wider cell changed barriers by a mean of 0.01 eV (3% of their mean size) and at most 0.07 eV, and adsorption energies by a mean of 0.04 eV (1% of their mean size) and at most 0.11 eV. In one more the two cells' lowest sites were unlike structures, 1.1 eV apart."], "meanings": "An adsorption energy is from the clean slab and the free atom, and is negative where the atom binds. A barrier for hopping is the highest saddle on the lowest route that was found from the adatom's lowest site to a copy of it, less that site's energy. A structure counts as rearranged, and not as a site, if an atom of the slab has left its place, or if the adatom lies over 2 Å below where it would touch the slab from above (by covalent radii).", "energies_eV": {"barrier for hopping, in the easiest direction": {"r²SCAN+rVV10": 1.084, "PBEsol": 1.082, "RPBE": 0.983}, "adsorption energy": {"r²SCAN+rVV10": -7.015, "PBEsol": -7.835, "RPBE": -6.471}}, "agreement_between_methods": ["The barrier for hopping spans 0.101 eV among these 3 methods, or 10% of their mean size.", "The adsorption energy spans 1.364 eV among these 3 methods, or 19% of their mean size.", "They agree on the sign of each energy that more than one of them gives."], "rates_per_second": {"about": "At 25, 100, 250 and 400 °C, for crossing one copy of that saddle from the site that its barrier counts from, by transition-state theory with no tunnelling or recrossing. Every method takes r²SCAN+rVV10's prefactors, which treat the adatom alone, on a held slab, as a quantum harmonic oscillator. The prefactors haven't been checked against measurements, and an error of 0.1 eV in a barrier changes a rate 49-fold at 25 °C and 5.6-fold at 400 °C.", "hopping, in the easiest direction": {"prefactor": "2.7e12, 2.7e12, 2.7e12, 2.7e12 (from vibrations of 3.0, 3.0 and 6.0 THz at the site, and 3.5 and 5.8 THz across the saddle)", "r²SCAN+rVV10": "1.3e-6, 6.1e-3, 9.6e1, 2.0e4", "PBEsol": "1.4e-6, 6.5e-3, 1.0e2, 2.1e4", "RPBE": "6.5e-5, 1.4e-1, 9.0e2, 1.2e5", "fastest_over_slowest": "51, 23, 9.4, 5.7"}}, "routes_in_r²SCAN+rVV10": {"barrier for hopping, in the easiest direction": "Routes of this height span the whole plane. On the corrected potential one of them has 2 moves, of 2.7 and 2.7 Å, and advances by (5.4, 0.0) Å."}, "sites_and_saddles_in_r²SCAN+rVV10": {"lowest site": {"place": "an hcp hollow (above an atom of the second layer)", "nearest_neighbours_A": "3 Ru at 2.33", "height_over_the_clean_slab's_outermost_atom_A": 1.76, "most_displaced_atom_of_the_slab": "Ru, by 0.13 Å", "adatom's_Bader_charge_e": 0.5, "adatom's_Hirshfeld_moment_muB": 0.0, "change_in_the_work_function_eV": -0.7, "atoms_around_the_adatom_A": "W 0.00 0.00 0.00; Ru -1.42 -0.82 -1.66; Ru 0.00 1.64 -1.66; Ru 1.42 -0.82 -1.66; W -2.71 1.57 -1.75; W 0.00 -3.13 -1.75; W 2.71 1.57 -1.75; Ru 0.00 0.00 -3.85"}, "saddle of the hop": {"energy_over_the_lowest_site_eV": 1.084, "place": "0.2 Å from a bridge", "nearest_neighbours_A": "1 Ru at 2.24, 1 W at 2.43, 1 Ru at 2.69", "height_over_the_clean_slab's_outermost_atom_A": 1.8, "most_displaced_atom_of_the_slab": "W, by 0.16 Å", "adatom's_Bader_charge_e": 0.26, "adatom's_Hirshfeld_moment_muB": 0.0, "change_in_the_work_function_eV": -0.63, "adatom's_rough_share_of_the_motion_along_the_path": 0.92, "atoms_around_the_adatom_A": "W 0.00 0.00 0.00; Ru 0.82 1.07 -1.79; W -0.66 -1.51 -1.78; Ru -1.89 0.94 -1.66; Ru 2.09 -1.37 -1.72; Ru -0.60 3.30 -1.80; Ru 0.76 -0.59 -3.89; Ru -3.31 -1.38 -1.79; Ru 3.49 0.98 -1.80"}, "other site 1": {"energy_over_the_lowest_site_eV": 0.449, "place": "0.2 Å from an hcp hollow (above an atom of the second layer)", "nearest_neighbours_A": "2 Ru at 2.32, 1 W at 2.53", "height_over_the_clean_slab's_outermost_atom_A": 1.79, "most_displaced_atom_of_the_slab": "W, by 0.12 Å", "adatom's_Bader_charge_e": 0.31, "adatom's_Hirshfeld_moment_muB": 0.0, "change_in_the_work_function_eV": -0.67, "atoms_around_the_adatom_A": "W 0.00 0.00 0.00; Ru -0.17 1.54 -1.72; Ru 1.25 -0.92 -1.72; W -1.60 -0.93 -1.73; Ru 2.55 1.47 -1.76; Ru -2.86 1.47 -1.77; Ru -0.15 -3.22 -1.77; Ru -0.17 -0.10 -3.89"}}, "clean_surface": {"work_function_eV": {"r²SCAN+rVV10": 5.21, "PBEsol": 5.2, "RPBE": 4.87}, "top_layer's_d_band_centre_from_the_Fermi_level_eV": {"r²SCAN+rVV10": {"Ru": -1.48, "W": -0.19}}}, "free_atom": {"moment_muB": {"r²SCAN+rVV10": 6.0, "PBEsol": 6.0, "RPBE": 6.0}, "note": "Each is that method's lowest state, while the real atom has 4 unpaired electrons (by ASE's table)."}, "run_times": ["r²SCAN+rVV10 relaxation of a bulk metal in the DFT code (2 atoms): 12 s on 8 vCPUs (AMD EPYC).", "r²SCAN+rVV10 relaxation of a clean slab (64 atoms): 611 s on 16 vCPUs (AMD EPYC).", "search for sites and paths on the learned potential PET-MAD-S v1.6.0 (65 atoms): 407 s on 8 vCPUs (AMD EPYC).", "r²SCAN+rVV10 single points that steer the search in the DFT code, 3 runs (65 atoms): 309 to 330 s each on 16 vCPUs (AMD EPYC 9755).", "search for sites and paths on the learned potential PET-OMAD-S v1.0.0, corrected to the DFT points so far, 2 runs (65 atoms): 111 to 125 s each on 8 vCPUs (AMD EPYC).", "r²SCAN+rVV10 points that settle a minimum, and its search for lower states, in the DFT code, 2 runs (65 atoms): 1,050 to 2,481 s each on 16 vCPUs (AMD EPYC, Intel Xeon).", "r²SCAN+rVV10 points that settle a saddle, and its search for lower states, in the DFT code (65 atoms): 3,180 s on 16 vCPUs (Intel Xeon).", "r²SCAN+rVV10 single point of a clean slab, with the search for lower states, in the DFT code (64 atoms): 986 s on 16 vCPUs (AMD EPYC).", "r²SCAN+rVV10 states of a free atom in the DFT code (1 atoms): 31 s on 8 vCPUs (AMD EPYC).", "r²SCAN+rVV10 single points for the adatom's vibrations in the DFT code, 2 runs (65 atoms): 166 to 204 s each on 16 vCPUs (AMD EPYC).", "PBEsol relaxation of a bulk metal in the DFT code (2 atoms): 8 s on 8 vCPUs (AMD EPYC).", "PBEsol relaxation of a clean slab, 2 runs (64 atoms): 49 to 287 s each on 16 vCPUs (AMD EPYC, Intel Xeon).", "PBEsol single point of a clean slab, with the search for lower states, in the DFT code (64 atoms): 275 s on 16 vCPUs (AMD EPYC).", "PBEsol states of a free atom in the DFT code (1 atoms): 13 s on 8 vCPUs (AMD EPYC).", "PBEsol points that settle a minimum, and its search for lower states, in the DFT code (65 atoms): 383 s on 16 vCPUs (Intel Xeon).", "PBEsol points that settle a saddle, and its search for lower states, in the DFT code (65 atoms): 314 s on 16 vCPUs (Intel Xeon).", "RPBE relaxation of a bulk metal in the DFT code (2 atoms): 8 s on 8 vCPUs (AMD EPYC).", "RPBE relaxation of a clean slab, 2 runs (64 atoms): 21 to 443 s each on 16 vCPUs (AMD EPYC).", "RPBE single point of a clean slab, with the search for lower states, in the DFT code (64 atoms): 424 s on 16 vCPUs (AMD EPYC).", "RPBE states of a free atom in the DFT code (1 atoms): 13 s on 8 vCPUs (AMD EPYC).", "RPBE points that settle a minimum, and its search for lower states, in the DFT code (65 atoms): 213 s on 16 vCPUs (AMD EPYC).", "RPBE points that settle a saddle, and its search for lower states, in the DFT code (65 atoms): 443 s on 16 vCPUs (AMD EPYC)."]}